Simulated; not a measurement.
{"material": "amorphous Sn₅₂In₂₆Ga₂₂ oxide", "nominal_atomic_percent": {"Ga": 7.97, "In": 9.42, "O": 63.77, "Sn": 18.84}, "how_its_cells_were_made": "The learned potential PET-MAD-S 1.6 cooled 6 melts of about 101 atoms (starting temperature 3500 to 4000 K) at 78 to 250 K/ps, with its pressure corrected to DFT's, to 45% of their starting temperature, and then to 300 K in a few ps. VASP, in r²SCAN+rVV10 without spin, then relaxed each glass's atoms and volume at 0 K. Springs kept the hot anions from pairing. So fast a quench leaves more disorder than a real glass has, and the composition may really crystallise or unmix.", "cell": "Number 4 of 6. One cell's values scatter about the glass's.", "atoms_in_the_cell": {"Ga": 8, "In": 10, "O": 65, "Sn": 19}, "structure": {"method": "A learned potential's quench, last relaxed in r²SCAN+rVV10 by our DFT code.", "cubic_cell_side_angstrom": 10.854, "positions_angstrom": {"Ga": [[10.29, 4.72, 9.82], [5.23, 1.48, 9.0], [0.23, 8.04, 6.84], [6.97, 9.38, 3.56], [5.75, 6.56, 4.23], [4.34, 10.49, 7.01], [8.23, 10.78, 8.54], [6.93, 0.5, 5.9]], "In": [[5.5, 3.48, 6.58], [6.07, 7.64, 0.89], [9.41, 2.74, 7.45], [2.19, 1.7, 5.1], [9.96, 0.28, 4.8], [7.7, 2.3, 0.0], [10.72, 1.29, 10.38], [1.58, 7.16, 2.91], [3.58, 9.24, 9.88], [10.82, 3.21, 2.45]], "O": [[4.7, 8.63, 7.76], [6.69, 2.09, 4.87], [4.27, 3.19, 4.77], [7.27, 3.59, 7.78], [7.36, 7.54, 4.78], [1.99, 7.81, 0.75], [7.73, 9.16, 7.69], [7.17, 6.04, 1.74], [4.25, 2.9, 8.24], [8.4, 0.93, 6.9], [8.79, 5.71, 9.42], [1.05, 1.9, 1.15], [5.97, 0.07, 2.7], [0.02, 9.7, 6.24], [0.14, 1.51, 6.39], [0.94, 0.66, 3.88], [10.39, 6.49, 6.03], [3.32, 7.2, 9.48], [2.65, 0.17, 6.52], [6.75, 3.07, 2.41], [2.55, 5.24, 7.92], [0.77, 6.03, 10.12], [4.82, 5.46, 3.11], [2.07, 3.41, 6.32], [5.39, 8.28, 3.22], [6.66, 4.05, 10.61], [1.9, 7.31, 6.75], [2.88, 0.12, 1.22], [2.51, 3.82, 10.39], [10.08, 0.2, 8.77], [10.09, 10.02, 2.78], [0.21, 4.17, 8.05], [9.57, 7.69, 0.31], [10.44, 7.27, 2.93], [2.12, 5.82, 4.61], [7.66, 8.73, 1.96], [4.84, 7.02, 5.76], [4.72, 9.12, 0.73], [7.64, 6.64, 7.28], [9.42, 2.16, 3.55], [6.62, 7.12, 9.76], [6.74, 4.91, 5.0], [4.06, 3.13, 2.08], [5.21, 5.39, 7.81], [5.68, 9.87, 5.66], [10.3, 7.98, 8.53], [1.6, 1.54, 9.09], [5.53, 1.16, 6.98], [8.99, 5.15, 3.57], [3.73, 0.66, 3.82], [8.21, 9.58, 10.11], [0.23, 10.0, 0.37], [1.65, 9.4, 8.95], [4.88, 1.85, 10.82], [1.59, 3.22, 3.66], [4.66, 5.89, 0.47], [4.14, 0.02, 8.85], [9.15, 3.98, 5.79], [8.02, 10.39, 4.66], [7.02, 1.09, 9.36], [9.51, 2.94, 9.69], [2.37, 9.09, 3.11], [9.98, 4.54, 1.01], [2.18, 5.37, 1.95], [9.02, 0.99, 0.84]], "Sn": [[8.02, 3.43, 4.12], [8.52, 5.91, 5.54], [1.12, 10.5, 2.22], [5.26, 1.88, 3.42], [6.36, 8.19, 6.59], [4.18, 9.88, 2.55], [2.31, 3.3, 8.36], [8.42, 7.78, 9.16], [5.72, 4.55, 1.46], [3.75, 6.8, 7.55], [0.94, 0.07, 7.64], [0.58, 8.13, 10.21], [1.19, 5.28, 6.39], [9.08, 9.79, 1.06], [3.12, 4.44, 3.54], [6.87, 5.2, 8.89], [3.04, 2.09, 0.57], [2.67, 5.87, 0.03], [9.21, 6.24, 1.84]]}}, "density": {"method": "The volume that VASP's r²SCAN+rVV10 gave after the learned potential's quench.", "known_error": "It was 4% from the measured density (root mean square) in 45 oxide glasses and dense films.", "g_per_cm3": 6.49}, "thermal_conductivity": {"method": "Calculated by the harmonic theory of Allen and Feldman, in r²SCAN+rVV10 without spin, by our plane-wave PAW DFT code. That relaxed the cell's atoms again at its volume, to 0.003 eV/Å, and found its force constants by perturbation theory, at 500 eV and Γ. They were interpolated to 4×4×4 wavevectors, with the long-ranged forces of the Born charges. A mode's diffusivity sums its couplings to the others by the heat flux, and we gave that sum's delta function a Gaussian's standard deviation of 1 meV, which is four spacings of the lower half of the modes. The modes have Bose–Einstein statistics, and the structure is frozen at every temperature. Anharmonicity, the long free paths of sound waves, any electrons' heat and a film's interfaces are left out.", "known_error": "It usually reads low, and it failed its check on films. For about 55 bulk oxide glasses at room temperature, it gave a median 0.8 of the measured value, and 0.65 to 1.1 for eight in ten. About a quarter of those were measured as diffusivities, which we multiplied by our own heat capacities. For 19 oxide and nitride films the median was 0.8 too, but that range was 0.5 to 1.6, and it predicted the changes between one laboratory's films no better than assuming none. In–Zn and In–Ga–Zn oxides read 0.45 to 0.75, and no oxide of Hf or Zr could be checked. Other temperatures are nearly unchecked, and the cold values can be much lower still, as Si₃N₄'s was at 100 K.", "at_300_k_w_per_m_k": 0.828, "along_x_y_and_z_at_300_k_w_per_m_k": [0.848, 0.85, 0.785], "by_temperature_w_per_m_k": {"100 K": 0.442, "150 K": 0.596, "200 K": 0.702, "250 K": 0.776, "300 K": 0.828, "400 K": 0.891, "500 K": 0.926, "600 K": 0.947}}, "dielectric_response": {"method": "Perturbation theory in r²SCAN+rVV10 by our DFT code, on a shifted 2×2×2 mesh, with the ions' part from the harmonic modes at Γ. One soft mode can dominate that part in a cell.", "known_error": "These weren't themselves checked against measurements. In 356 oxide cells both constants were a median 2% above those of a method in VASP, whose static constant erred by about 25% against measured oxides. That one was 1.6 to 1.8 times too high for five of nine films with much La or Zr, and only 0.4 to 0.6 of the four highest measured constants, those of Nb₂O₅, SrTa₂O₆, LaLuO₃ and a bismuth borate.", "electronic_dielectric_constant": 4.24, "static_dielectric_constant": 15.0, "mean_born_charges_e": {"Ga": 3.13, "In": 3.4, "O": -2.09, "Sn": 4.05}}, "notes_on_the_results": {"remarks": ["1 of the 6 melts showed Bragg peaks at first, and ended amorphous only when cooled again, faster."]}, "run_times": ["r²SCAN+rVV10 relaxation, perturbation theory with a field and Allen–Feldman sums in our DFT code (102 atoms): 630 s on 16 vCPUs (AMD EPYC)."]}